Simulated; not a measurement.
{"step": "SiHN(CH3)2* → N(CH3)2* + SiH*", "face": "W(110)", "about": "Part of a network of reactions for the thermal atomic layer deposition of W on itself. The slab was cut from the crystal at rev-vdW-DF2's lattice (a = 3.172 Å), and is 6.7 Å thick, with its lowest 50% of atoms held. In rev-vdW-DF2's tests of this slab with Cl, CO and an adatom, a finer k-mesh than the energies' moved an energy of adsorption by up to 0.04 eV (2.1%), a wider cell (where the site was the same) by 0.010 eV (0.5%), and more held layers by 0.02 eV (0.8%), where the percentages are of those energies' mean size.", "method": "Plane-wave PAW DFT in our DFT code. rev-vdW-DF2 made the structures and vibrations, from starts that learned potentials proposed, and r²SCAN+rVV10, optB88-vdW and RPBE are single points on those structures. optB88-vdW is close kin to rev-vdW-DF2, so their agreement shows little, and RPBE has no dispersion, so it binds large fragments too weakly. A star marks what is adsorbed. Each fragment is alone in its cell on a clean face, where a film that grows is crowded and rough. Energies are electronic, with no zero-point energy unless they say so. The slab is W64, with its lowest 32 atoms held, in a cell of 1.14 nm² by 25 Å, with a dipole correction. Its k-mesh is 3×3 for structures and 3×3 for energies, which are extrapolated from a Gaussian smearing of 0.2 eV. Each energy had a search for lower electronic states. rev-vdW-DF2's also tested for a magnet, and the other methods have spin only where it found one. Wavenumbers are with the slab held still, so by the reduced mass the stretch of a bond to one of its atoms is too low, by up to about half where that atom is much the lighter. Reactants and products are each at their lowest found, and apart, from runs that aren't among those timed here. Atoms count as bonded within 1.22 times the sum of their covalent radii plus 0.1 Å, and hollows of different stacking aren't told apart.", "search": "The learned potential PET-MAD began 18 scans and 40 guesses with the bonds half made, and refined the lowest, which it also tried at 24 other places. Another learned potential climbed from 32 copies of the lowest tops. DFT tried 2 of the lowest paths, and a lower one may exist. Moves between sites and conformers are taken to be faster than the step. One calculator jumped between all these structures, which is the likely cause of any warning on its trajectory's energy.", "known_errors": ["Against 15 barriers of small molecules on Ru, Rh, Ir and NiAl, derived from measurements (three are those of functionals that match molecular beams, one of them RPBE), the mean absolute error was 0.41 eV (46% of the mean size) in rev-vdW-DF2, 0.50 (55%) in r²SCAN+rVV10, 0.35 (39%) in optB88-vdW and 0.16 (18%) in RPBE. On average rev-vdW-DF2 put the 7 from the gas 0.56 eV (77%) too low, the 5 splittings on the surface 0.29 eV (31%) too low and the 3 recombinations 0.28 eV (22%) too high. In rev-vdW-DF2, 29 differences between them of over 0.2 eV (0.87 on average) were 58% off, and 86% had the right sign. So rev-vdW-DF2 missed our pass mark (0.2 eV and 25%, with differences under 50% off and 85% right in sign). RPBE met it. Trends between faces are barely tested. No measured case had a halogen, a precursor or a large ligand, or was on Mo or a silicide.", "A random 162 steps were searched again on PET-MAD alone, about three times as hard and from another seed. In rev-vdW-DF2 its top was over 0.1 eV lower (about 14% of a typical barrier) in 24, and that much higher in 11. Only 10 of the lower ones were converged saddles that lead to the products, and those were at most 0.5 eV lower.", "As a test of the program alone, VASP made r²SCAN+rVV10 single points on the same structures for 1099 steps of smaller fragments without spin. Its barriers differed from our DFT code's by a mean 0.004 eV (0.6% of their mean size), and by at most 0.03."], "outcome": "The top is a saddle that was converged on DFT's forces, with a negative curvature along its mode. DFT relaxations from its two sides gave the structures before and after it. Those could stop at 0.05 eV/Å, so either may be a shelf and no true minimum.", "top_above_the_reactants_eV": {"rev-vdW-DF2": 0.32, "r²SCAN+rVV10": 0.33, "optB88-vdW": 0.28, "RPBE": 0.18, "range": "0.15 eV, 54% of their mean size (0.05 eV without RPBE)"}, "reaction_energy_eV": {"rev-vdW-DF2": -0.41, "r²SCAN+rVV10": -0.5, "optB88-vdW": -0.42, "RPBE": -0.44, "range": "0.09 eV, 20% of their mean size (0.09 eV without RPBE)", "signs": "agree"}, "rates": {"about": "By transition-state theory, at kT/h over the highest in free energy of the top and the two sides, with no tunnelling, diffusion or count of equivalent paths. Where two fragments meet, a constant is per site, and is to be multiplied by both coverages. The adsorbate's atoms vibrate harmonically on a rigid slab, with imaginary modes and those under 50 cm⁻¹ raised to that, which understates the entropy of what is loosely bound.", "°C": [200, 300, 400], "forward": {"rev-vdW-DF2_zero_point_change_to_the_top_eV": -0.05, "rev-vdW-DF2_prefactor_over_the_top_at_300_°C_per_s": "2.9e+13", "log10_rate_constant_per_s": {"rev-vdW-DF2": [10.5, 11.1, 11.5], "r²SCAN+rVV10": [10.4, 11.0, 11.4], "optB88-vdW": [11.0, 11.5, 11.8], "RPBE": [12.0, 12.3, 12.5], "range": [1.6, 1.3, 1.1], "range_without_RPBE": [0.6, 0.5, 0.4]}}, "backward": {"rev-vdW-DF2_zero_point_change_to_the_top_eV": 0.01, "rev-vdW-DF2_prefactor_over_the_top_at_300_°C_per_s": "8.6e+12", "log10_rate_constant_per_s": {"rev-vdW-DF2": [5.1, 6.5, 7.4], "r²SCAN+rVV10": [3.9, 5.5, 6.6], "optB88-vdW": [5.4, 6.8, 7.7], "RPBE": [6.1, 7.3, 8.2], "range": [2.2, 1.8, 1.6], "range_without_RPBE": [1.5, 1.3, 1.1]}}}, "in_rev-vdW-DF2": {"apart": {"SiHN(CH3)2*": "N to 1 W; Si to 3 W; H to 1 W", "N(CH3)2*": "N to 2 W", "SiH*": "Si to 4 W"}, "along_the_path": {"before": {"eV_against_the_top_on_the_structures_mesh": -0.22, "parting_N5–Si10_Å": 1.9, "bonded": "N to 1 W; Si to 4 W"}, "top": {"eV_against_the_top_on_the_structures_mesh": 0.0, "parting_N5–Si10_Å": 2.83, "bonded": "N to 1 W; Si to 4 W"}, "after": {"eV_against_the_top_on_the_structures_mesh": -0.76, "parting_N5–Si10_Å": 3.59, "bonded": "N to 2 W; Si to 4 W"}}, "at_the_top": {"bonds_to_the_slab_Å": {"N5–W(s)": [2.03], "Si10–W(s)": [2.46, 2.48, 2.76, 2.8]}, "own_bonds_Å": {"C1–N5": 1.46, "N5–C6": 1.46, "Si10–H11": 1.5}, "bader_charge_e": -0.59, "bader_charges_e": {"C1": 0.3, "N5": -1.06, "C6": 0.31, "Si10": 0.41}, "work_function_eV": {"clean": 5.02, "with_it": 4.4}, "d_band_centre_of_the_bonded_atoms_when_clean_eV": 0.0, "largest_move_of_a_slab_atom_Å": 0.3, "wavenumbers_cm-1": "53i 75 99 115 147 188 245 266 295 314 361 463 521 568 916 999 1038 1090 1108 1187 1365 1385 1399 1410 1419 1430 2083 2865 2873 2923 2929 2967 2977", "structure_Å": "C1 0.00 0.00 3.09; H2 0.94 -0.57 3.22; H3 -0.73 -0.66 2.60; H4 -0.38 0.27 4.09; N5 0.24 1.20 2.29; C6 0.98 2.17 3.09; H7 2.02 1.84 3.25; H8 0.50 2.29 4.08; H9 1.00 3.15 2.59; Si10 -2.13 2.66 1.81; H11 -2.07 2.64 3.31; W(s) -0.18 1.33 0.30; W(s) -3.00 1.23 0.00; W(s) -3.86 3.90 0.06; W(s) -1.06 3.97 0.00"}}, "run_times": ["a search for a fragment's poses with the learned potential PET-MAD (75 atoms): 292 s on 16 vCPUs (Intel Xeon).", "a search for a step's saddles with the learned potential PET-MAD (75 atoms): 598 s on 16 vCPUs (AMD EPYC).", "rev-vdW-DF2 search for a saddle and its ends in our DFT code, with the learned potential PET-MAD choosing the steps (75 atoms): 6,776 s on 16 vCPUs (Intel Xeon).", "rev-vdW-DF2 relaxation of a slab in our DFT code (64 atoms): 78 s on 16 vCPUs (Intel Xeon).", "rev-vdW-DF2 single point on a slab in our DFT code, with a search for lower electronic states, 3 runs (64 to 75 atoms): 122 to 576 s each on 16 vCPUs (AMD EPYC, Intel Xeon).", "r²SCAN+rVV10 single point on a slab in our DFT code, with a search for lower electronic states, 2 runs (64 to 75 atoms): 151 to 280 s each on 16 vCPUs (AMD EPYC, Intel Xeon).", "optB88-vdW single point on a slab in our DFT code, with a search for lower electronic states, 2 runs (64 to 75 atoms): 45 to 93 s each on 16 vCPUs (AMD EPYC).", "RPBE single point on a slab in our DFT code, with a search for lower electronic states, 2 runs (64 to 75 atoms): 29 to 49 s each on 16 vCPUs (AMD EPYC).", "searches for saddles and their ends with a learned potential, and not DFT (75 atoms): 22 s on one shared H100.", "rev-vdW-DF2 force constants of an adsorbate by finite differences in our DFT code, 2 runs (75 atoms): 1,469 to 2,432 s each on 16 vCPUs (AMD EPYC, Intel Xeon)."]}